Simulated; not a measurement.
{"step": "CH2NC(CH3)NC* → CHNC(CH3)NC* + H*", "face": "Ru(0001)", "about": "Part of a network of reactions for the thermal atomic layer deposition of Ru on itself. The slab was cut from the crystal at rev-vdW-DF2's lattice (a = 2.711, c = 4.276 Å), and is 6.4 Å thick, with its lowest 50% of atoms held. In rev-vdW-DF2's tests of this slab with Cl, CO and an adatom, a finer k-mesh than the energies' moved an energy of adsorption by up to 0.01 eV (0.5%), a wider cell (where the site was the same) by 0.01 eV (0.6%), and more held layers by 0.07 eV (3.3%), where the percentages are of those energies' mean size.", "method": "Plane-wave PAW DFT in our DFT code. rev-vdW-DF2 made the structures and vibrations, from starts that learned potentials proposed, and r²SCAN+rVV10, optB88-vdW and RPBE are single points on those structures. optB88-vdW is close kin to rev-vdW-DF2, so their agreement shows little, and RPBE has no dispersion, so it binds large fragments too weakly. A star marks what is adsorbed. Each fragment is alone in its cell on a clean face, where a film that grows is crowded and rough. Energies are electronic, with no zero-point energy unless they say so. The slab is Ru64, with its lowest 32 atoms held, in a cell of 1.02 nm² by 25 Å, with a dipole correction. Its k-mesh is 2×2 shifted for structures and 3×3 shifted for energies, which are extrapolated from a Gaussian smearing of 0.2 eV. Each energy had a search for lower electronic states. rev-vdW-DF2's also tested for a magnet, and the other methods have spin only where it found one. Wavenumbers are with the slab held still, so by the reduced mass the stretch of a bond to one of its atoms is too low, by up to about half where that atom is much the lighter. Reactants and products are each at their lowest found, and apart, from runs that aren't among those timed here. Atoms count as bonded within 1.22 times the sum of their covalent radii plus 0.1 Å, and hollows of different stacking aren't told apart.", "search": "The learned potential PET-MAD began 18 scans and 40 guesses with the bonds half made, and refined the lowest, which it also tried at 24 other places. Another learned potential climbed from 32 copies of the lowest tops. DFT tried 4 of the lowest paths, and a lower one may exist. Moves between sites and conformers are taken to be faster than the step. One calculator jumped between all these structures, which is the likely cause of any warning on its trajectory's energy.", "known_errors": ["Against 15 barriers of small molecules on Ru, Rh, Ir and NiAl, derived from measurements (three are those of functionals that match molecular beams, one of them RPBE), the mean absolute error was 0.41 eV (46% of the mean size) in rev-vdW-DF2, 0.50 (55%) in r²SCAN+rVV10, 0.35 (39%) in optB88-vdW and 0.16 (18%) in RPBE. On average rev-vdW-DF2 put the 7 from the gas 0.56 eV (77%) too low, the 5 splittings on the surface 0.29 eV (31%) too low and the 3 recombinations 0.28 eV (22%) too high. In rev-vdW-DF2, 29 differences between them of over 0.2 eV (0.87 on average) were 58% off, and 86% had the right sign. So rev-vdW-DF2 missed our pass mark (0.2 eV and 25%, with differences under 50% off and 85% right in sign). RPBE met it. Trends between faces are barely tested. No measured case had a halogen, a precursor or a large ligand, or was on Mo or a silicide.", "A random 162 steps were searched again on PET-MAD alone, about three times as hard and from another seed. In rev-vdW-DF2 its top was over 0.1 eV lower (about 14% of a typical barrier) in 24, and that much higher in 11. Only 10 of the lower ones were converged saddles that lead to the products, and those were at most 0.5 eV lower.", "As a test of the program alone, VASP made r²SCAN+rVV10 single points on the same structures for 1099 steps of smaller fragments without spin. Its barriers differed from our DFT code's by a mean 0.004 eV (0.6% of their mean size), and by at most 0.03."], "outcome": "The top is a saddle that was converged on DFT's forces, with a negative curvature along its mode. DFT relaxations from its two sides gave the structures before and after it. Those could stop at 0.05 eV/Å, so either may be a shelf and no true minimum.", "top_above_the_reactants_eV": {"rev-vdW-DF2": 0.27, "r²SCAN+rVV10": 0.27, "optB88-vdW": 0.36, "RPBE": 0.36, "range": "0.09 eV, 29% of their mean size (0.09 eV without RPBE)"}, "reaction_energy_eV": {"rev-vdW-DF2": -0.36, "r²SCAN+rVV10": -0.37, "optB88-vdW": -0.26, "RPBE": -0.25, "range": "0.12 eV, 39% of their mean size (0.11 eV without RPBE)", "signs": "agree"}, "rates": {"about": "By transition-state theory, at kT/h over the highest in free energy of the top and the two sides, with no tunnelling, diffusion or count of equivalent paths. Where two fragments meet, a constant is per site, and is to be multiplied by both coverages. The adsorbate's atoms vibrate harmonically on a rigid slab, with imaginary modes and those under 50 cm⁻¹ raised to that, which understates the entropy of what is loosely bound.", "°C": [200, 300, 400], "forward": {"rev-vdW-DF2_zero_point_change_to_the_top_eV": -0.15, "rev-vdW-DF2_prefactor_over_the_top_at_300_°C_per_s": "7.3e+12", "log10_rate_constant_per_s": {"rev-vdW-DF2": [11.5, 11.8, 12.0], "r²SCAN+rVV10": [11.5, 11.8, 12.0], "optB88-vdW": [10.5, 10.9, 11.3], "RPBE": [10.5, 11.0, 11.3], "range": [1.0, 0.9, 0.7], "range_without_RPBE": [1.0, 0.9, 0.7]}}, "backward": {"rev-vdW-DF2_zero_point_change_to_the_top_eV": 0.0, "rev-vdW-DF2_prefactor_over_the_top_at_300_°C_per_s": "1.1e+13", "log10_rate_constant_per_s": {"rev-vdW-DF2": [6.4, 7.6, 8.4], "r²SCAN+rVV10": [6.2, 7.4, 8.3], "optB88-vdW": [6.4, 7.6, 8.4], "RPBE": [6.5, 7.7, 8.5], "range": [0.3, 0.3, 0.2], "range_without_RPBE": [0.2, 0.2, 0.1]}}}, "in_rev-vdW-DF2": {"apart": {"CH2NC(CH3)NC*": "C to 3 Ru; N to 1 Ru; C to 1 Ru", "CHNC(CH3)NC*": "C to 3 Ru; N to 1 Ru; C to 2 Ru", "H*": "H to 3 Ru"}, "along_the_path": {"before": {"eV_against_the_top_on_the_structures_mesh": -0.24, "parting_C9–H10_Å": 1.16, "bonded": "C to 3 Ru; N to 1 Ru; C to 2 Ru; H to 1 Ru"}, "top": {"eV_against_the_top_on_the_structures_mesh": 0.0, "parting_C9–H10_Å": 1.59, "bonded": "C to 3 Ru; N to 1 Ru; C to 2 Ru; H to 1 Ru"}, "after": {"eV_against_the_top_on_the_structures_mesh": -0.61, "parting_C9–H10_Å": 2.95, "bonded": "C to 3 Ru; N to 1 Ru; C to 2 Ru; H to 3 Ru"}}, "at_the_top": {"bonds_to_the_slab_Å": {"C1–Ru(s)": [2.03, 2.03, 2.12], "N8–Ru(s)": [2.0], "C9–Ru(s)": [2.17, 2.21], "H10–Ru(s)": [1.68]}, "own_bonds_Å": {"C1–N2": 1.33, "N2–C3": 1.33, "C3–C4": 1.49, "C3–N8": 1.35, "N8–C9": 1.38}, "bader_charge_e": -0.9, "bader_charges_e": {"C1": 0.06, "N2": -1.12, "C3": 0.99, "C4": 0.04, "N8": -1.14, "C9": 0.18}, "work_function_eV": {"clean": 5.3, "with_it": 4.6}, "d_band_centre_of_the_bonded_atoms_when_clean_eV": -1.46, "largest_move_of_a_slab_atom_Å": 0.12, "wavenumbers_cm-1": "808i 59 102 150 203 223 260 310 322 418 458 500 545 587 618 675 835 905 974 1012 1162 1186 1220 1318 1356 1414 1427 1446 1791 2945 2969 2992 3065", "structure_Å": "C1 0.00 0.00 1.33; N2 -0.19 -0.15 2.64; C3 -1.29 -0.82 2.97; C4 -1.68 -1.12 4.38; H5 -0.93 -0.70 5.06; H6 -2.66 -0.68 4.61; H7 -1.75 -2.20 4.55; N8 -2.05 -1.23 1.92; C9 -3.25 -1.89 1.78; H10 -4.42 -0.82 1.74; H11 -3.70 -2.34 2.68; Ru(s) -1.47 -0.83 0.05; Ru(s) 1.33 -0.86 0.06; Ru(s) -0.09 1.60 0.08; Ru(s) -2.84 -3.15 0.07; Ru(s) -4.18 -0.85 0.08"}}, "run_times": ["a search for a fragment's poses with the learned potential PET-MAD (75 atoms): 305 s on 16 vCPUs (AMD EPYC).", "a search for a step's saddles with the learned potential PET-MAD (75 atoms): 448 s on 16 vCPUs (AMD EPYC).", "rev-vdW-DF2 search for a saddle and its ends in our DFT code, with the learned potential PET-MAD choosing the steps, 2 runs (75 atoms): 279 to 611 s each on 16 vCPUs (AMD EPYC).", "rev-vdW-DF2 relaxation of a slab in our DFT code (64 atoms): 29 s on 16 vCPUs (AMD EPYC).", "rev-vdW-DF2 single point on a slab in our DFT code, with a search for lower electronic states, 3 runs (64 to 75 atoms): 18 to 319 s each on 16 vCPUs (AMD EPYC).", "r²SCAN+rVV10 single point on a slab in our DFT code, with a search for lower electronic states, 2 runs (64 to 75 atoms): 115 to 127 s each on 16 vCPUs (AMD EPYC).", "optB88-vdW single point on a slab in our DFT code, with a search for lower electronic states, 2 runs (64 to 75 atoms): 35 to 45 s each on 16 vCPUs (AMD EPYC).", "RPBE single point on a slab in our DFT code, with a search for lower electronic states, 2 runs (64 to 75 atoms): 31 to 44 s each on 16 vCPUs (AMD EPYC).", "searches for saddles and their ends with a learned potential, and not DFT (75 atoms): 21 s on one shared H100.", "rev-vdW-DF2 force constants of an adsorbate by finite differences in our DFT code, 2 runs (75 atoms): 391 to 643 s each on 16 vCPUs (AMD EPYC)."]}